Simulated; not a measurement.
{"formula": "Sr3Se2S", "space_group": "Immm", "property": "surface energy and band edges", "of": {"face": "(1 0 3)", "termination": "Sr3Se2S, with Sr3Se2S at 3.08 Å beneath it as cut"}, "method": {"name": "r²SCAN+rVV10 on a slab, with HSE06 for the band edges that are marked so", "program": "dft", "known_error": "In our tests on ten faces, ionisation energies were on average 0.4 eV off in HSE06 and 0.8 in r²SCAN, and up to 1.1 and 1.7 too low (MgO), and seven faces' affinities 0.3 and 0.4 eV off on average, and up to 0.9 and 1.2; the surface energy is untested."}, "notes": ["The cut breaks 7.0 Sr–Se (3.09 to 3.12 Å) and 3.5 Sr–S (3.03 Å) bonds per nm², for the two new faces together.", "The slab is bare and stoichiometric. A learned potential (PET-OMat) chose its cut and starting positions, from which r²SCAN+rVV10 relaxed it, with its middle held. A reconstruction may have been missed.", "The remaining notes are on the crystal's structure and ground state.", "The gap in r²SCAN+rVV10 is typically 20 to 30% too narrow, by our tests."], "structure": {"cell": {"a": 4.357, "b": 6.173, "c": 13.086}, "sites": [["Sr", "2a", 0, 0, 0], ["Sr", "4i", 0, 0, 0.3389], ["Se", "4j", 0.5, 0, 0.1677], ["S", "2d", 0.5, 0, 0.5]], "relaxed_in": "r²SCAN+rVV10", "starting_structure": "a calculated one from the Alexandria database", "slab": {"atoms": 42, "thickness_A": 21.6, "surface_cell": {"a": 6.17, "b": 9.75, "gamma": 108.5}}}, "values": {"surface_energy_J_per_m2": 0.53, "ionisation_energy_eV": 4.78, "electron_affinity_eV": 2.16, "ionisation_energy_hse06_eV": 5.06, "electron_affinity_hse06_eV": 1.93, "gap_at_face_eV": 2.63, "tensile_surface_stress_averaged_over_directions_N_per_m": 0.8, "outer_atoms_move_out_from_slab_middle_A": {"Sr": -0.07, "Se": 0.05, "S": -0.05}}, "ground_state": {"method": "r²SCAN+rVV10", "program": "dft", "energy_above_hull_meV_per_atom": 7, "magnetic_order": "none"}, "run_times": {"this_property": ["The learned potential PET-OMat, first guess at the structure, which DFT may not use (6 atoms): 8 s on 4 vCPUs (AMD EPYC).", "The learned potential PET-OMat, screening and relaxations of candidate slabs, 3 runs (at most 128 atoms): from 18 s (1 face) to 86 s (14 faces) on 16 vCPUs (Intel Xeon), summing to 2.1 min.", "r²SCAN+rVV10 relaxation in a fixed cell, 7 runs (cell with vacuum): from 14 s (18 atoms, 12 k-points, 4 steps) to 51 s (42 atoms, 9 k-points, 4 steps) on 16 vCPUs (Intel Xeon), summing to 4.3 min.", "r²SCAN+rVV10 relaxation in a fixed cell (12 atoms, 12 k-points, cell with vacuum, 5 steps): 22 s on 4 vCPUs (Intel Xeon).", "r²SCAN+rVV10 single point, 5 runs (cell with vacuum): from 17 s (30 atoms, 16 k-points) to 50 s (42 atoms, 16 k-points) on 16 vCPUs (Intel Xeon), summing to 3.0 min.", "r²SCAN+rVV10 single point, 11 runs: from 10 s (6 atoms, 80 k-points) to 70 s (24 atoms, 12 k-points, cell with vacuum) on 4 vCPUs (Intel Xeon), summing to 4.7 min.", "r²SCAN+rVV10 single point with band energies, 4 runs (cell with vacuum): from 24 s (18 atoms, 20 k-points, bands at 26 k-points) to 2.1 min (42 atoms, 16 k-points, bands at 15 k-points) on 16 vCPUs (Intel Xeon), summing to 4.2 min.", "r²SCAN+rVV10 single point with band energies (6 atoms, 48 k-points, bands at 1 k-point): 6 s on 4 vCPUs (Intel Xeon).", "HSE06 single point with band energies (6 atoms, 48 k-points, bands at 2 k-points): 21 s on 16 vCPUs (Intel Xeon).", "HSE06 single point, 4 runs (cell with vacuum): from 19 s (12 atoms, 6 k-points) to 73 s (24 atoms, 4 k-points) on 16 vCPUs (Intel Xeon), summing to 2.7 min.", "Together these used 4.8 vCPU-hours.", "These runs were for 4 cuts of its faces together."]}}